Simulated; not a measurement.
{"formula": "Tl3Sc2CrTe6", "space_group": "C2/m", "property": "band gap", "method": {"name": "HSE06, without phonons or spin–orbit coupling", "program": "dft", "known_error": "In our tests HSE06 left no gap in two magnets that are measured to have one of about 1 eV or more."}, "notes": ["The calculation keeps the crystal's symmetry, so it could miss a gap that needs orbitals or charges to order, or atoms to pair.", "The remaining notes are on the crystal's structure and ground state.", "r²SCAN+rVV10 can give a metal moments that are too large, or that the real one lacks, and can choose the wrong order."], "values": {"band_gap_eV": 0.0}, "structure": {"cell": {"a": 7.241, "b": 12.54, "c": 8.333, "beta": 106.86}, "sites": [["Tl", "2a", 0, 0, 0], ["Tl", "4g", 0, 0.326, 0], ["Sc", "4h", 0, 0.1656, 0.5], ["Cr", "2d", 0, 0.5, 0.5], ["Te", "4i", 0.2476, 0, 0.7046], ["Te", "8j", 0.2253, 0.3399, 0.6973]], "relaxed_in": "r²SCAN+rVV10", "starting_structure": "a calculated one from the Alexandria database"}, "ground_state": {"method": "r²SCAN+rVV10", "program": "dft", "energy_above_hull_meV_per_atom": 23, "band_gap_eV": 0.0, "band_gap_with_spin_orbit_eV": 0.0, "magnetic_order": "ferromagnetic"}, "notes_on_the_results": {"notes": ["The valence and conduction bands overlap, by at least 0.42 eV.", "Neither spin has a gap at the Fermi level in HSE06.", "The remaining notes are on the crystal's structure and ground state.", "Spin–orbit coupling takes the ground state's density of states at the Fermi level from 0.11 to 0.13 per eV per atom."]}, "run_times": {"this_property": ["HSE06 single point with band energies (12 atoms, 45 k-points, bands at 6 k-points, spin-polarised): 2.8 min on 16 vCPUs (Intel Xeon).", "HSE06 single point with band energies (12 atoms, 45 k-points, bands at 6 k-points, spin-polarised): 1.8 min on 32 vCPUs (Intel Xeon).", "PBEsol+U single point, 2 runs (12 atoms, 8 k-points, spin-polarised): 10 to 12 s each on 4 vCPUs (Intel Xeon).", "PBEsol+U search for the lowest filling of the orbitals (12 atoms, 8 k-points, spin-polarised, light settings): 26 s on 4 vCPUs (Intel Xeon).", "Together these used 1.7 vCPU-hours."]}}